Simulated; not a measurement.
{"formula": "C12H14Cu3N16O6", "space_group": "P-1", "property": "magnetic ground state among collinear orders", "method": {"name": "r²SCAN+rVV10", "program": "dft", "known_error": "On insulators without a U in our tests, it told rightly whether a magnet has a net moment or is an antiferromagnet in 124 of 135, missed measured ordered moments by 0.4 μB on average, and gave an order to 9 of 22 that really have none. Its competing phases and elements may have used one too. Put on one zero, their energies agreed within 0.13 meV per atom in nine of ten, but about one magnetic run in fifty ended in another state."}, "notes": ["The moments are spins alone, and a site's is that within a sphere whose radius is about 0.4 of its atom's shortest bond.", "A label such as Cu1 counts that element's sites, in the structure's order.", "r²SCAN makes azides too stable beside N₂. So an azide can seem stable though the real one would release energy by giving off N₂.", "Without a U, the gap in r²SCAN+rVV10 of a compound with moments on an open d shell can be several times too narrow."], "caution": "Some of these results are doubtful; see the notes after them.", "structure": {"cell": {"a": 6.019, "b": 9.896, "c": 10.585, "alpha": 111.99, "beta": 101.89, "gamma": 105.39}, "sites": [["Cu", "1a", 0, 0, 0], ["Cu", "2i", 0.2574, 0.5146, 0.502], ["C", "2i", 0.0459, 0.9436, 0.736], ["C", "2i", 0.1171, 0.9652, 0.2473], ["C", "2i", 0.2051, 0.9162, 0.3467], ["C", "2i", 0.3193, 0.8499, 0.1042], ["C", "2i", 0.4027, 0.7968, 0.2033], ["C", "2i", 0.4516, 0.3042, 0.8241], ["O", "2i", 0.0906, 0.8968, 0.6217], ["O", "2i", 0.1307, 0.9226, 0.8454], ["O", "2i", 0.4104, 0.7627, 0.5616], ["N", "2i", 0.0654, 0.5442, 0.6385], ["N", "2i", 0.0846, 0.521, 0.7438], ["N", "2i", 0.103, 0.5035, 0.846], ["N", "2i", 0.1751, 0.9309, 0.1268], ["N", "2i", 0.3155, 0.2726, 0.1218], ["N", "2i", 0.345, 0.8317, 0.324], ["N", "2i", 0.3725, 0.3661, 0.2396], ["N", "2i", 0.4419, 0.4693, 0.3616], ["H", "2i", 0.1599, 0.9446, 0.4451], ["H", "2i", 0.2974, 0.811, 0.597], ["H", "2i", 0.3233, 0.2807, 0.7221], ["H", "2i", 0.367, 0.8265, 0.007], ["H", "2i", 0.3549, 0.2891, 0.8972], ["H", "2i", 0.4113, 0.7782, 0.4751], ["H", "2i", 0.4236, 0.5723, 0.1231]], "relaxed_in": "r²SCAN+rVV10", "starting_structure": "a measured one from the Crystallography Open Database"}, "values": {"magnetic_order": "ferromagnetic", "kind_of_order_is_decided_in_this_method": false, "net_moment_μB_per_formula_unit": 3.0, "magnetisation_T": 0.066, "site_moments_μB": {"Cu1": 0.67, "Cu2": 0.59, "O2": 0.06, "N1": 0.05, "N3": 0.05, "N4": 0.05, "N5": 0.05, "N8": 0.05}, "list_of_orders": [{"order": "spins opposed in none of the Cu2–Cu2 pairs at 3.02 Å, none of the Cu1–Cu2 pairs at 5.36 Å and all at 8.57 Å", "energy_meV_per_magnetic_atom": 0.0}, {"order": "parallel spins", "energy_meV_per_magnetic_atom": 0}, {"order": "spins opposed in none of the Cu2–Cu2 pairs at 3.02 Å, all of the Cu1–Cu2 pairs at 5.36 Å and none at 8.57 Å", "energy_meV_per_magnetic_atom": 2.8}, {"order": "spins opposed in all of the Cu2–Cu2 pairs at 3.02 Å, none of the Cu1–Cu2 pairs at 5.36 Å and none at 8.57 Å", "energy_meV_per_magnetic_atom": 12.6}]}, "ground_state": {"method": "r²SCAN+rVV10", "program": "dft", "energy_above_hull_meV_per_atom": 316}, "notes_on_the_results": {"notes": ["By their coarse meshes of k-points, the list's energies can be several meV off.", "Its volume ends 6% smaller than in the measured structure from which it began. The calculation leaves out thermal and zero-point expansion.", "The magnetic order is undecided, since the lowest states are too close to rank with confidence. One of them has opposed spins and no net moment, and the values are for another.", "This is the lowest state found from 19 collinear starts. The list's distances and energies, per Cu, are from rougher runs with fewer k-points, on the structure relaxed from parallel spins. With the full k-points, and relaxed only where that promised a gain, the best other state lies within 0.1 meV per Cu of it. In the rougher runs, an opposed order at +3.9 meV per Cu has a gap in r²SCAN+rVV10 that is 0.26 eV wider than parallel spins'. The list leaves out further states, from +2.9 up."]}}